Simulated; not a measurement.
{"material": "amorphous SiO₂/largely crystalline HfO₂ with an oxide layer of 75% Y and 25% Ti", "family": "dipole layers between amorphous silica and largely crystalline hafnia", "design": {"dopant": "Ti", "codopant": "Y", "share": 75}, "added_cations_1e14_per_cm2": {"Ti": 1.81, "Y": 5.44}, "method": "Learned potentials made this structure. NEP89 quenched the two films, and PET-MAD relaxed them, and then, with every mass set to 25 u, melted the middle of the stack at 5000 K, held it at 3200 K for 4.5 ps, cooled it to 1400 K in 9 ps and then to 100 K, and relaxed it. r²SCAN at 500 eV (PAW, Γ point, dipole correction) then relaxed it for up to 12 steps, towards 0.12 eV/Å. Atoms tagged 0 stayed where the potentials put them, and those tagged 2 moved as one body. The undoped stacks' and crystalline oxides' values were calculated beforehand in the DFT code, with the same PAW files. A threshold shift is the vacuum step of a blank, which is the same stack with a layer of HfO₂, less this stack's.", "check_against_measurements": "This method missed its check: for six elements, differences between mean shifts were 0.32 V off, where 0.25 was allowed and predicting no change gives 0.44. That supports a large change's direction, and not its size. The other quantities are unchecked. Measured with Ti alone, in other stacks: about +0.25 V for 1 nm of its oxide (Maeng et al., Applied Physics Letters 96, 082905, 2010). Measured with Y alone, in other stacks: −0.14 V for 0.1 nm of its oxide, and −0.22 V for 0.7 nm (Zheng et al., IEEE Transactions on Electron Devices, 2022).", "limits": "There is no silicon channel, gate metal or fixed charge, and the layer was put at the interface by hand. The potentials have no explicit long-range electrostatics. PET-MAD's energies favour large dipoles more than r²SCAN's do, so it probably exaggerates differences between layers. The slab's free faces can set its gap. The melt's height is fixed by an assumed volume for each oxide, which the added thickness mostly repeats.", "note": "This is one small glass. Its step scatters from glass to glass by 0.6 to 1.2 V, depending on the layer, so only the mean of many is a prediction. A state's shares are as the DFT code divides it among the atoms, and another division would give other shares.", "zero_of_the_shifts": "The blank only adds HfO₂ to HfO₂, which should shift nothing, yet its vacuum step lies 0.26 ± 0.05 V from that of the stack with no layer, for an unknown cause. So the zero of these shifts is unsure by about that much, and those from the blank were mostly more negative than the measured ones. This layer's mean shift is negative from the blank and positive from the stack with no layer, so the calculation doesn't show which way it moves a threshold.", "threshold_shift_of_all_cells_V": {"mean": -0.217, "standard_error": 0.07, "cells": 128, "mean_from_the_stack_with_no_layer": 0.047}, "r2SCAN": {"vacuum_step_hafnia_less_silica_eV": -1.694, "slab_gap_eV": 3.454, "highest_filled_state_shares": {"Si": 0.04, "O": 0.95, "Hf": 0.0, "Y": 0.01, "Ti": 0.0}, "lowest_empty_state_shares": {"Si": 0.0, "O": 0.23, "Hf": 0.08, "Y": 0.01, "Ti": 0.68}, "threshold_shift_V": -0.448, "largest_force_left_eV_per_angstrom": 0.372, "dopants": {"Ti": {"effective_coordination_number": 4.2, "oxygen_bond_angstrom": 1.854, "share_of_its_oxygens_on_Si": 0.11, "share_of_its_oxygens_on_Hf": 0.78}, "Y": {"effective_coordination_number": 5.16, "oxygen_bond_angstrom": 2.251, "share_of_its_oxygens_on_Si": 0.62, "share_of_its_oxygens_on_Hf": 0.48}}, "Si_O_Si_bridges": 38, "oxygens_on_one_Si": 20, "O_O_bonds": 0}, "structure_from_the_learned_potentials": {"cell_angstrom": [10.5, 10.5, 29.0], "elements": "Si Si O O O Si O Si Si O O Si O O Si O O O O O O Si O O Si Si Si Si O O O Si O O O O Si O Si O O O O O Si O O O Si O O Si O Si O O Si O O O Si O Si O O O O O Si O Si O Hf O Hf O O O O O O O O O Hf Hf Hf Hf O O O O O O O Hf Hf Hf O O O O O Hf Hf O O O O Hf O Hf O O O Hf O Hf Hf O Hf O O Hf O O O O Hf Hf Hf O Hf O O O O O Hf O Hf O O O Y O O O O O Y O Ti O Y O Y O O O Y Y O Ti O", "tags": "110100111011100001001011010000100110001000000011011111000101111100111011111111111121212121222112112221222221222212122122121212212121112121111222111111111111111111111", "positions_angstrom": [[2.827, 3.4, 14.358], [5.75, 7.498, 9.417], [6.332, 1.3, 5.076], [6.475, 4.008, 13.658], [5.314, 8.679, 8.284], [4.929, 1.329, 5.93], [7.57, 1.774, 12.784], [8.849, 4.203, 10.325], [2.208, 10.171, 10.57], [9.841, 3.925, 6.803], [7.74, 4.178, 11.524], [9.67, 10.019, 15.43], [4.259, 2.619, 14.36], [1.359, 10.039, 5.323], [8.41, 9.022, 7.27], [3.289, 8.158, 5.503], [5.456, 6.79, 6.299], [9.661, 5.56, 10.285], [3.045, 9.826, 7.516], [9.927, 9.384, 6.841], [4.466, 6.608, 9.875], [8.284, 3.799, 7.265], [1.369, 1.061, 10.465], [8.743, 10.032, 11.578], [10.483, 0.13, 5.968], [3.062, 6.421, 13.71], [7.74, 1.018, 5.851], [6.879, 6.454, 6.994], [4.402, 2.863, 6.01], [0.426, 1.409, 6.838], [9.52, 0.822, 9.349], [3.821, 6.833, 6.282], [3.861, 0.31, 5.24], [6.354, 9.882, 12.841], [1.694, 2.411, 13.781], [8.003, 7.577, 6.665], [0.567, 2.962, 7.23], [3.082, 6.84, 7.761], [0.079, 1.901, 9.945], [7.867, 2.301, 6.837], [8.279, 9.181, 8.862], [9.19, 0.723, 5.097], [6.716, 6.516, 8.613], [3.444, 5.372, 5.656], [4.472, 10.071, 8.289], [1.948, 3.514, 6.655], [10.279, 0.929, 14.959], [3.797, 10.239, 9.853], [2.856, 9.693, 5.886], [3.067, 4.799, 13.551], [9.747, 2.889, 10.91], [3.347, 5.797, 8.98], [6.287, 8.13, 10.78], [6.163, 1.698, 17.103], [8.104, 3.951, 8.857], [0.556, 2.949, 8.848], [3.469, 4.04, 6.605], [4.221, 7.24, 12.968], [7.447, 10.14, 6.632], [9.782, 4.033, 17.452], [7.829, 3.402, 12.952], [1.424, 8.82, 10.282], [5.563, 3.464, 14.857], [2.224, 3.678, 15.85], [3.98, 4.497, 8.11], [5.157, 0.792, 7.464], [2.102, 5.611, 9.937], [6.969, 0.563, 10.419], [7.356, 0.378, 12.044], [7.414, 4.981, 6.569], [8.4, 10.347, 9.965], [1.537, 6.827, 13.174], [7.719, 7.293, 19.757], [9.311, 7.205, 12.86], [10.392, 7.042, 14.457], [7.376, 2.009, 18.229], [0.615, 9.699, 19.217], [4.762, 2.136, 17.76], [1.318, 5.582, 18.947], [1.994, 7.843, 17.429], [7.698, 9.509, 19.062], [0.67, 2.177, 18.371], [2.392, 9.56, 23.915], [3.865, 4.351, 19.165], [2.39, 2.875, 22.39], [1.117, 0.959, 19.794], [5.889, 8.124, 22.395], [7.408, 0.772, 19.856], [4.14, 6.721, 21.909], [5.537, 0.419, 19.961], [9.391, 9.556, 23.92], [7.64, 9.243, 22.103], [2.389, 1.499, 23.862], [8.917, 5.426, 19.419], [4.446, 9.136, 17.783], [4.142, 0.21, 23.487], [4.406, 6.082, 19.822], [7.507, 4.011, 19.175], [2.39, 6.75, 23.865], [0.64, 9.243, 22.099], [0.643, 6.722, 21.908], [9.268, 9.988, 16.975], [0.64, 3.993, 22.097], [5.89, 2.876, 22.39], [7.641, 0.209, 23.488], [2.388, 4.308, 23.916], [7.639, 6.723, 21.909], [9.494, 7.926, 20.346], [4.139, 1.472, 21.906], [7.641, 5.459, 23.488], [0.643, 1.471, 21.904], [9.39, 2.875, 22.389], [6.049, 2.899, 20.29], [5.892, 4.304, 23.919], [5.715, 8.004, 20.269], [4.14, 5.459, 23.49], [7.642, 1.471, 21.905], [7.453, 9.128, 16.875], [0.641, 5.459, 23.487], [9.391, 6.746, 23.862], [0.755, 7.733, 19.144], [4.141, 3.994, 22.102], [9.897, 7.258, 17.722], [9.39, 8.125, 22.394], [2.763, 7.934, 20.147], [4.144, 9.246, 22.098], [9.39, 1.495, 23.858], [4.994, 4.74, 15.672], [2.392, 8.126, 22.392], [4.217, 9.397, 19.648], [0.641, 0.21, 23.486], [6.318, 5.562, 19.82], [4.147, 2.354, 19.629], [3.019, 0.532, 19.516], [5.89, 9.553, 23.924], [0.293, 5.563, 15.787], [9.391, 4.306, 23.917], [2.186, 2.821, 20.33], [5.989, 6.198, 16.599], [7.316, 4.794, 17.305], [0.198, 3.938, 19.238], [5.892, 1.494, 23.857], [7.641, 3.994, 22.1], [5.888, 6.745, 23.865], [0.681, 6.831, 10.966], [8.265, 9.41, 14.826], [9.094, 3.662, 13.9], [8.47, 6.61, 15.402], [7.272, 7.289, 17.807], [4.422, 6.53, 17.809], [4.625, 8.992, 11.847], [3.058, 9.798, 15.378], [9.141, 5.823, 17.003], [6.084, 7.889, 15.535], [1.748, 0.226, 14.008], [9.149, 2.822, 20.198], [2.485, 5.471, 17.042], [6.501, 2.521, 15.768], [0.335, 8.976, 14.88], [3.13, 6.818, 15.308], [10.478, 3.128, 15.416], [7.363, 7.871, 13.584], [2.715, 10.13, 12.141], [3.39, 8.45, 16.446], [6.29, 0.154, 16.766]]}, "structure_after_r2SCAN": {"cell_angstrom": [10.5, 10.5, 29.0], "elements": "Si Si O O O Si O Si Si O O Si O O Si O O O O O O Si O O Si Si Si Si O O O Si O O O O Si O Si O O O O O Si O O O Si O O Si O Si O O Si O O O Si O Si O O O O O Si O Si O Hf O Hf O O O O O O O O O Hf Hf Hf Hf O O O O O O O Hf Hf Hf O O O O O Hf Hf O O O O Hf O Hf O O O Hf O Hf Hf O Hf O O Hf O O O O Hf Hf Hf O Hf O O O O O Hf O Hf O O O Y O O O O O Y O Ti O Y O Y O O O Y Y O Ti O", "tags": "110100111011100001001011010000100110001000000011011111000101111100111011111111111121212121222112112221222221222212122122121212212121112121111222111111111111111111111", "positions_angstrom": [[2.781, 3.437, 14.01], [5.777, 7.515, 9.42], [6.332, 1.3, 5.076], [6.397, 4.209, 13.586], [5.314, 8.679, 8.284], [4.929, 1.329, 5.93], [7.509, 1.992, 12.63], [8.869, 4.27, 10.28], [2.145, 10.174, 10.41], [9.841, 3.925, 6.803], [7.808, 4.416, 11.516], [9.665, 10.091, 15.006], [4.209, 2.639, 14.07], [1.359, 10.039, 5.323], [8.41, 9.022, 7.27], [3.289, 8.158, 5.503], [5.456, 6.79, 6.299], [9.709, 5.59, 10.072], [3.045, 9.826, 7.516], [9.927, 9.384, 6.841], [4.487, 6.644, 9.866], [8.284, 3.799, 7.265], [1.342, 1.092, 10.482], [8.544, 10.076, 11.555], [10.483, 0.13, 5.968], [3.156, 6.435, 13.446], [7.74, 1.018, 5.851], [6.879, 6.454, 6.994], [4.402, 2.863, 6.01], [0.426, 1.409, 6.838], [9.52, 0.835, 9.369], [3.821, 6.833, 6.282], [3.861, 0.31, 5.24], [6.151, 10.157, 12.662], [1.638, 2.511, 13.395], [8.003, 7.577, 6.665], [0.567, 2.962, 7.23], [3.082, 6.84, 7.761], [0.056, 1.938, 9.957], [7.867, 2.301, 6.837], [8.279, 9.181, 8.862], [9.19, 0.723, 5.097], [6.716, 6.516, 8.613], [3.444, 5.372, 5.656], [4.472, 10.071, 8.289], [1.948, 3.514, 6.655], [10.308, 1.034, 14.75], [3.782, 10.282, 9.817], [2.856, 9.693, 5.886], [3.123, 4.828, 13.262], [9.719, 2.945, 10.9], [3.385, 5.799, 8.974], [6.345, 8.156, 10.786], [6.139, 1.602, 16.764], [8.104, 3.951, 8.857], [0.556, 2.949, 8.848], [3.469, 4.04, 6.605], [4.348, 7.206, 12.748], [7.447, 10.14, 6.632], [9.542, 4.088, 17.245], [7.78, 3.6, 12.924], [1.34, 8.891, 9.957], [5.462, 3.491, 14.687], [2.185, 3.682, 15.511], [3.98, 4.497, 8.11], [5.157, 0.792, 7.464], [2.151, 5.588, 9.928], [6.947, 0.721, 10.262], [7.212, 0.602, 11.917], [7.414, 4.981, 6.569], [8.344, 10.401, 9.913], [1.673, 6.9, 12.889], [7.777, 7.335, 19.267], [9.482, 7.266, 12.478], [10.524, 7.143, 14.091], [7.379, 1.998, 17.818], [0.623, 9.773, 18.828], [4.733, 2.058, 17.407], [1.245, 5.635, 18.572], [1.63, 7.829, 16.958], [7.824, 9.519, 18.726], [0.78, 2.364, 17.834], [2.412, 9.528, 23.527], [3.86, 4.424, 18.736], [2.41, 2.843, 22.001], [1.011, 1.098, 19.325], [5.91, 8.092, 22.007], [7.521, 0.779, 19.472], [4.16, 6.689, 21.521], [5.597, 0.446, 19.534], [9.412, 9.524, 23.531], [7.66, 9.211, 21.714], [2.41, 1.467, 23.474], [8.95, 5.096, 19.529], [4.148, 9.282, 17.44], [4.162, 0.178, 23.098], [4.459, 6.16, 19.431], [7.54, 4.041, 18.663], [2.411, 6.718, 23.476], [0.66, 9.211, 21.711], [0.663, 6.69, 21.52], [9.372, 9.764, 16.541], [0.66, 3.961, 21.708], [5.91, 2.844, 22.001], [7.662, 0.177, 23.1], [2.408, 4.276, 23.528], [7.659, 6.691, 21.52], [9.523, 7.943, 20.0], [4.159, 1.44, 21.517], [7.661, 5.427, 23.1], [0.663, 1.439, 21.515], [9.411, 2.843, 22.001], [6.076, 2.963, 19.867], [5.912, 4.272, 23.53], [5.706, 8.017, 19.884], [4.16, 5.427, 23.102], [7.662, 1.439, 21.516], [7.505, 9.067, 16.354], [0.661, 5.427, 23.099], [9.411, 6.714, 23.474], [0.716, 7.8, 18.816], [4.161, 3.962, 21.713], [9.4, 7.067, 17.743], [9.411, 8.093, 22.005], [2.709, 7.963, 19.766], [4.164, 9.214, 21.71], [9.411, 1.463, 23.47], [4.846, 4.637, 15.658], [2.412, 8.094, 22.004], [4.201, 9.497, 19.326], [0.662, 0.178, 23.097], [6.357, 5.608, 19.257], [4.153, 2.389, 19.256], [2.962, 0.597, 19.265], [5.91, 9.521, 23.535], [0.281, 5.607, 15.478], [9.411, 4.274, 23.528], [2.158, 2.89, 19.936], [5.82, 6.363, 16.18], [7.346, 5.104, 16.827], [0.174, 4.016, 18.981], [5.912, 1.462, 23.468], [7.661, 3.962, 21.711], [5.908, 6.713, 23.476], [0.684, 6.904, 10.713], [8.228, 9.711, 14.34], [9.004, 3.826, 13.936], [8.687, 7.097, 15.104], [6.821, 7.54, 17.469], [4.264, 6.711, 17.463], [4.551, 9.044, 11.791], [2.999, 9.714, 14.975], [9.139, 5.869, 16.457], [6.233, 7.853, 14.95], [1.742, 0.365, 13.738], [9.33, 2.428, 19.794], [2.586, 5.352, 16.804], [6.444, 2.47, 15.449], [0.313, 9.114, 14.331], [3.235, 6.784, 15.064], [10.483, 3.131, 15.352], [7.515, 8.119, 12.993], [2.587, 9.973, 11.98], [3.153, 8.454, 16.18], [6.289, 0.059, 16.437]]}, "run_times": ["melt and quench of 2 cells with the learned potential PET-MAD, 64 runs (165 atoms): 2,120 to 9,281 s each on 4 vCPUs (AMD EPYC, Intel Xeon).", "r²SCAN relaxation, 128 runs (165 atoms): 113 to 1,138 s each on 16 vCPUs (AMD EPYC, Intel Xeon).", "HSE06 single point, 4 runs (165 atoms): 720 to 931 s each on 16 vCPUs (Intel Xeon)."]}